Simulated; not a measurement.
{"formula": "ScNi3Ge2", "space_group": "P6_3/mmc", "property": "plasma frequency and Fermi velocity", "method": {"name": "r²SCAN", "program": "The DFT code and BoltzTraP2 26.3.1", "known_error": "In our tests on 28 metals, its plasma frequencies missed the measured ones by 13% in the median and were mostly too high, most of all in the magnets Fe and FeSn, at 1.7 and 2.6 times the measured."}, "notes": ["BoltzTraP2 interpolated the bands from 132 irreducible k-points. The sums over the Fermi surface are at 300 K, without spin–orbit coupling. The plasma frequency is Drude's, unscreened. All electrons are taken to have one mean free path λ, which isn't calculated. Correlations that make electrons heavier are left out."], "values": {"plasma_frequency_eV": 4.73, "rms_fermi_velocity_1e5_m_per_s": 4.65, "resistivity_times_mean_free_path_1e-16_ohm_m2": 10.9, "lowest_plasma_frequency_eV": 2.8, "highest_plasma_frequency_eV": 5.44, "resistivity_times_mean_free_path_along_best_axis_1e-16_ohm_m2": 8.53, "resistivity_times_mean_free_path_along_worst_axis_1e-16_ohm_m2": 24.9}, "structure": {"cell": {"a": 3.962, "c": 12.212}, "sites": [["Sc", "2b", 0, 0, 0.25], ["Ni", "2a", 0, 0, 0], ["Ni", "4f", "1/3", "2/3", 0.0863], ["Ge", "4f", "1/3", "2/3", 0.6118]], "relaxed_in": "r²SCAN", "starting_structure": "a guess, made by putting other elements into a known structure and scaling its cell"}, "ground_state": {"method": "r²SCAN", "program": "dft", "energy_above_hull_meV_per_atom": 40, "magnetic_order": "none"}, "notes_on_the_results": {"notes": ["The plasma frequency is 5.44 eV in the ab plane and 2.80 along c, with a root mean square of 4.73. On their own k-mesh, these sums have 0.55 states per eV and atom at the Fermi level.", "The resistivity times λ is 8.53 × 10⁻¹⁶ Ω m² in the ab plane and 24.9 along c, with a harmonic mean of 10.9.", "The remaining notes are on the crystal's structure and ground state.", "Another structure of this formula, one from Alexandria in space group C2/m, lies 32 meV per atom below the crystal."]}, "run_times": {"this_property": ["r²SCAN single point with band energies (12 atoms, 400 k-points, bands at 57 k-points): 29 s on 4 vCPUs (Intel Xeon).", "r²SCAN single point with band energies, 2 runs (12 atoms, 400 k-points): 32 s (bands at 320 k-points) and 33 s (bands at 132 k-points) on 16 vCPUs (Intel Xeon).", "BoltzTraP2, band interpolation and Boltzmann transport, 2 runs (12 atoms, 9 bands): 4 s (57 irreducible k-points) and 5 s (132 irreducible k-points) on 4 vCPUs (AMD EPYC).", "Together these used 20 vCPU-minutes."]}}